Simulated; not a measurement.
{"subject": "A step of wet etching: the Si–O bond of Si(CH₃)(OH)₂–OH, attacked in water by HF₂⁻, with 3 further water molecules", "context": "The cluster is a free molecule that stands for one site of a low-k organosilicate, with no lattice to hold it. The etchant is met in buffered and dilute HF. Clusters and etchants are crossed systematically, so this needn't be a workable etch, and one step's rate isn't a film's etch rate.", "cluster_smiles": "C[Si:1](O)(O)[OH:2]", "etchant_smiles": "[F-:3].F", "numbered_atoms": "1 is the centre, 2 leaves it, and 3 or an atom like it attacks. Protons on N, O, S and halogens are free to move, so the names are of the starting forms.", "total_charge": -1, "method": {"search": "A learned potential (OrbMol-v2), with a correction for the solvent that we fitted to DFT, searched at random for the complexes, intermediates and saddles, with protons passing directly or by way of the other molecules. It kept only paths on which the named etchant breaks the named bond, though a water may bind the centre too, and which leave the cluster's other bonds whole. So an attack by another of the molecules, on another bond or on a capping group may be faster. Most of that search ran on a quicker network that we taught to copy the potential, which then refined the lowest. All structures are closed shells, so no path by way of radicals, or of the solid's own electrons and holes, was searched.", "structures_and_vibrations": "B3LYP-D4 in PySCF, in a C-PCM continuum of water with SMD's radii (but at least 2 Å for metals), then converged the lowest candidates, followed each saddle downhill to both its ends by relaxations in short steps, and gave the vibrations, by differences of its forces. Its basis is def2-SVP on H to F, and def2-TZVP on heavier atoms without the main groups' f functions, with diffuse functions on N, chalcogens and halogens. Every structure, vibration and energy here is from DFT or beyond. ", "energies": "Final energies are single points by PySCF, in the def2-TZVPD basis with density fitting, in SMD's continuum of water at 25 °C, with SMD18's radii for Br and I and at least 2 Å for each metal. Elements past Kr have def2's scalar-relativistic core potentials, and there is no other relativity, no spin–orbit coupling and no counterpoise correction. The second continuum is C-PCM, with 1.2 times the van der Waals radii (1.32 Å for H, and at least 2.4 Å for metals) and no surface tensions. The values in a vacuum are on the same structures. There most ions with two or more negative charges don't bind their last electrons, which only the basis holds in. CCSD(T) is a composite estimate of its basis limit in a vacuum, with ωB97M-V's solvation energy added: Hartree–Fock in quadruple zeta, MP2's correlation extrapolated from triple and quadruple zeta (both by PySCF), and Psi4's DLPNO-CCSD(T) less its local MP2 in triple zeta, with its normal cut-offs, but for a tight one on pairs and looser ones on triples. The bases are jun-cc-pV(n+d)Z for H, B to F and Al to Cl, cc-pwCVnZ for the d block, and aug-cc-pwCVnZ less its highest diffuse shell for the heavier p block, with core potentials from Cu on. The d block's outer cores and the heavier p block's d shells are correlated, and other cores are frozen. On 14 small reactions of ours, the local approximation was 0.014 eV (0.6% of their mean size) from canonical CCSD(T) on average, and at most 0.04 eV (3%), and bound every complex a little too weakly.", "charges_and_bond_orders": "Charges, Wiberg's bond orders (both in intrinsic atomic orbitals) and frontier levels are ωB97M-V's in SMD. Atoms are numbered by their lines in that point's own structure, and angles are in degrees.", "free_energies": "A free energy adds to each method's energy the zero-point and thermal terms of a rigid rotor and harmonic oscillator, with Grimme's free-rotor entropy for soft modes, at 1 mol/L. Each state is the lowest arrangement that was found for it, with no symmetry number or entropy of conformers, so values are for one bond. Changes of conformer and of hydrogen bonds, the moves of protons away from an intermediate's centre or within the reactants' and products' complexes, and a metal's uptake of water are all taken to be fast.", "barriers_and_rates": "The barrier is the largest rise in free energy along the path, from the separate reactants, their complex, or any intermediate that is reached before that rise's top. B3LYP-D4, with estimated thermal terms, judges which minima off the path are so reached. But where such a minimum seemed deep enough to raise the barrier, and its way in lay within about 30 kJ/mol of that top, ωB97M-V at 25 °C settles it for all methods. Every method's barrier is along the path that is lowest by ωB97M-V, which needn't be its own lowest. Rates are Eyring's, with no tunnelling or recrossing. The continuum is that of pure water at 25 °C at every temperature, which is a rough stand-in for a hot or concentrated bath, and its own entropy is counted in the energy. Bringing molecules together costs a gas's entropy here, so a barrier from the separate reactants probably grows too fast with temperature, by roughly 15 kJ/mol in 100 K, and these rates give no reliable activation energy."}, "known_errors": "These calculations missed their check against measurements, in every method. On 31 measured rates of molecules in water, ωB97M-V's barriers are 13 kJ/mol (17%) off on average, which is over a hundredfold in rate. It orders 49 of 53 clearly different pairs of molecules' rates rightly, but its differences are about as far off as the measured ones are large. Against 19 etch rates of Si, Ge and their compounds, each taken as one site's barrier, it's 27 kJ/mol (30%) off, and orders only 16 of 21 clear pairs rightly, so it doesn't predict selectivities. Its 22 activation energies are 30 kJ/mol (51%) too low on average. No molecule tested an oxidation, fluoride's attack on Si, or any bond of Si or Ge but Si–O, and nothing tested HfO₂, ZrO₂, a low-k film or any III–V compound but AlN. For Si–O bonds, ωB97M-V's barriers are 13 kJ/mol (19%) too high on average for four methylsiloxanes with H₃O⁺ and OH⁻, but 30 (30%) too low against six etch rates of silica. In our own tests, three new searches in place of the one, with an earlier and less thorough way of following them up, moved 102 barriers by 4 kJ/mol (6%) on average, 13 of them by over 10, and by at most 26. Converging and vibrating the structures again in a triple-zeta basis on every atom moved 21 smaller cases' barriers by 1.2 kJ/mol (1.4%) on average, and by at most 4. The forces leave out the grid's response. Adding it, on a finer grid, moved 34 structures' free energies by 0.3 kJ/mol on average (0.4% of a typical barrier), and by at most 3.", "separate_reactants": {"about": "The zero of every level is the cluster alone at 1 mol/L, and the etchant together with its waters at 1 mol/L, each in the continuum. The etchant's waters are arranged as in a further search, for forms with fewer hydrogen bonds, whose softer vibrations lower the free energy. ", "cluster": {"centre": "Si2", "centre's_charge": 1.86, "centre's_neighbours": [{"atoms": "Si2–O5", "group": "OH, which leaves", "length_ang": 1.651, "bond_order": 0.75, "charge": -0.92, "hydrogen_bonds_accepted": 0}, {"atoms": "Si2–C1", "group": "CH₃", "length_ang": 1.842, "bond_order": 0.79, "charge": -0.95, "angle_from_the_leaving_atom": 106}, {"atoms": "Si2–O3", "group": "OH", "length_ang": 1.65, "bond_order": 0.74, "charge": -0.92, "hydrogen_bonds_accepted": 0, "angle_from_the_leaving_atom": 111}, {"atoms": "Si2–O4", "group": "OH", "length_ang": 1.65, "bond_order": 0.74, "charge": -0.92, "hydrogen_bonds_accepted": 0, "angle_from_the_leaving_atom": 111}], "highest_filled_eV": -11.13, "lowest_empty_eV": 0.699}, "etchant_with_its_waters": {"molecules": "HF₂⁻ + 3 H₂O", "highest_filled_eV": -11.33, "imaginary_modes_counted_as_real_per_cm": ["52i"]}}, "mechanism": "associative: the centre takes a new group, and the bond breaks afterwards", "lowest_path_found": [{"point": "the reactants' complex", "molecules": "SiCH₆O₃ + HF₂⁻ + 3 H₂O", "free_energy_at_25_C_kJ_per_mol": {"ωB97M-V": 19.2, "PBE0-D3(BJ)": 12.5, "r²SCAN-D4": 8.4, "LC-ωPBE-D3(BJ)": 24.2, "CCSD(T)": 24.0, "ωB97M-V in C-PCM": 11.7}, "energy_without_thermal_terms_by_ωB97M-V_kJ_per_mol": -59.1, "centre": "Si2", "centre's_charge": 1.82, "centre's_neighbours": [{"atoms": "Si2–O5", "group": "OH, which leaves", "length_ang": 1.648, "bond_order": 0.75, "charge": -0.95, "hydrogen_bonds_accepted": 0}, {"atoms": "Si2–C1", "group": "CH₃", "length_ang": 1.844, "bond_order": 0.81, "charge": -0.93, "angle_from_the_leaving_atom": 108}, {"atoms": "Si2–O3", "group": "OH", "length_ang": 1.652, "bond_order": 0.75, "charge": -0.95, "hydrogen_bonds_accepted": 0, "angle_from_the_leaving_atom": 111}, {"atoms": "Si2–O4", "group": "OH", "length_ang": 1.649, "bond_order": 0.76, "charge": -0.95, "hydrogen_bonds_accepted": 0, "angle_from_the_leaving_atom": 110}]}, {"point": "saddle 1", "what": "Between the two ends of its descents, Si2–F6 forms and H17 moves from O8 to F7.", "unstable_mode_per_cm": "140i", "that_mode_mostly_changes": ["Si2–F6"], "free_energy_at_25_C_kJ_per_mol": {"ωB97M-V": 73.3, "PBE0-D3(BJ)": 74.6, "r²SCAN-D4": 62.7, "LC-ωPBE-D3(BJ)": 80.7, "CCSD(T)": 84.0, "ωB97M-V in C-PCM": 71.2}, "energy_without_thermal_terms_by_ωB97M-V_kJ_per_mol": -4.9, "centre": "Si2", "centre's_charge": 1.81, "centre's_neighbours": [{"atoms": "Si2–O5", "group": "OH, which leaves", "length_ang": 1.676, "bond_order": 0.7, "charge": -0.91, "hydrogen_bonds_accepted": 1}, {"atoms": "Si2–C1", "group": "CH₃", "length_ang": 1.866, "bond_order": 0.78, "charge": -0.92, "angle_from_the_leaving_atom": 119}, {"atoms": "Si2–O3", "group": "OH", "length_ang": 1.709, "bond_order": 0.64, "charge": -0.95, "hydrogen_bonds_accepted": 0, "angle_from_the_leaving_atom": 97}, {"atoms": "Si2–O4", "group": "OH", "length_ang": 1.675, "bond_order": 0.72, "charge": -0.93, "hydrogen_bonds_accepted": 0, "angle_from_the_leaving_atom": 115}, {"atoms": "Si2–F6", "group": "F", "length_ang": 2.128, "bond_order": 0.24, "charge": -0.69, "hydrogen_bonds_accepted": 1, "angle_from_the_leaving_atom": 84}], "other_changing_bonds": [{"atoms": "F7–H17", "length_ang": 1.124, "bond_order": 0.42}, {"atoms": "O8–H17", "length_ang": 1.228, "bond_order": 0.41}]}, {"point": "intermediate 1", "what": "an adduct", "molecules": "SiCH₆O₃F⁻ + HF + 3 H₂O", "free_energy_at_25_C_kJ_per_mol": {"ωB97M-V": 52.7, "PBE0-D3(BJ)": 53.2, "r²SCAN-D4": 45.3, "LC-ωPBE-D3(BJ)": 59.5, "CCSD(T)": 56.1, "ωB97M-V in C-PCM": 42.0}, "energy_without_thermal_terms_by_ωB97M-V_kJ_per_mol": -26.1, "centre": "Si2", "centre's_charge": 1.82, "centre's_neighbours": [{"atoms": "Si2–O5", "group": "OH, which leaves", "length_ang": 1.791, "bond_order": 0.51, "charge": -0.84, "hydrogen_bonds_accepted": 1}, {"atoms": "Si2–C1", "group": "CH₃", "length_ang": 1.874, "bond_order": 0.76, "charge": -0.93, "angle_from_the_leaving_atom": 94}, {"atoms": "Si2–O3", "group": "OH", "length_ang": 1.701, "bond_order": 0.67, "charge": -0.88, "hydrogen_bonds_accepted": 1, "angle_from_the_leaving_atom": 90}, {"atoms": "Si2–O4", "group": "OH", "length_ang": 1.701, "bond_order": 0.67, "charge": -0.88, "hydrogen_bonds_accepted": 1, "angle_from_the_leaving_atom": 89}, {"atoms": "Si2–F7", "group": "F", "length_ang": 1.781, "bond_order": 0.44, "charge": -0.68, "hydrogen_bonds_accepted": 0, "angle_from_the_leaving_atom": 176}]}, {"point": "saddle 2", "what": "Between the two ends of its descents, H17 moves from F7 to O8 and H19 moves from O8 to O3.", "unstable_mode_per_cm": "562i", "that_mode_mostly_changes": ["O3–H19", "O8–H19", "F7–H17", "O8–H17"], "free_energy_at_25_C_kJ_per_mol": {"ωB97M-V": 64.2, "PBE0-D3(BJ)": 59.9, "r²SCAN-D4": 47.9, "LC-ωPBE-D3(BJ)": 67.2, "CCSD(T)": 72.9, "ωB97M-V in C-PCM": 58.1}, "energy_without_thermal_terms_by_ωB97M-V_kJ_per_mol": -11.4, "centre": "Si2", "centre's_charge": 1.82, "centre's_neighbours": [{"atoms": "Si2–O5", "group": "OH, which leaves", "length_ang": 1.701, "bond_order": 0.67, "charge": -0.89, "hydrogen_bonds_accepted": 1}, {"atoms": "Si2–C1", "group": "CH₃", "length_ang": 1.876, "bond_order": 0.76, "charge": -0.93, "angle_from_the_leaving_atom": 119}, {"atoms": "Si2–O3", "group": "OH", "length_ang": 1.801, "bond_order": 0.5, "charge": -0.84, "hydrogen_bonds_accepted": 1, "angle_from_the_leaving_atom": 90}, {"atoms": "Si2–O4", "group": "OH", "length_ang": 1.691, "bond_order": 0.7, "charge": -0.93, "hydrogen_bonds_accepted": 0, "angle_from_the_leaving_atom": 119}, {"atoms": "Si2–F6", "group": "F", "length_ang": 1.779, "bond_order": 0.45, "charge": -0.68, "hydrogen_bonds_accepted": 0, "angle_from_the_leaving_atom": 89}], "other_changing_bonds": [{"atoms": "O3–H19", "length_ang": 1.303, "bond_order": 0.34}, {"atoms": "F7–H17", "length_ang": 1.218, "bond_order": 0.34}, {"atoms": "O8–H17", "length_ang": 1.139, "bond_order": 0.49}, {"atoms": "O8–H19", "length_ang": 1.132, "bond_order": 0.5}]}, {"point": "intermediate 2", "what": "an adduct", "molecules": "SiCH₇O₃F + F⁻ + 3 H₂O", "free_energy_at_25_C_kJ_per_mol": {"ωB97M-V": 49.3, "PBE0-D3(BJ)": 52.4, "r²SCAN-D4": 42.0, "LC-ωPBE-D3(BJ)": 56.9, "CCSD(T)": 53.9, "ωB97M-V in C-PCM": 45.9}, "energy_without_thermal_terms_by_ωB97M-V_kJ_per_mol": -39.0, "note": "It's the same molecule as intermediate 3, but for its conformer and any protons away from the centre, with a like group named as the one that leaves. So no saddle need be crossed between them.", "centre": "Si2", "centre's_charge": 1.83, "centre's_neighbours": [{"atoms": "Si2–O5", "group": "OH, which leaves", "length_ang": 1.688, "bond_order": 0.68, "charge": -0.89, "hydrogen_bonds_accepted": 1}, {"atoms": "Si2–C1", "group": "CH₃", "length_ang": 1.867, "bond_order": 0.77, "charge": -0.93, "angle_from_the_leaving_atom": 118}, {"atoms": "Si2–O3", "group": "OH₂", "length_ang": 1.911, "bond_order": 0.39, "charge": -0.74, "hydrogen_bonds_accepted": 0, "angle_from_the_leaving_atom": 87}, {"atoms": "Si2–O4", "group": "OH", "length_ang": 1.678, "bond_order": 0.72, "charge": -0.92, "hydrogen_bonds_accepted": 0, "angle_from_the_leaving_atom": 119}, {"atoms": "Si2–F6", "group": "F", "length_ang": 1.732, "bond_order": 0.49, "charge": -0.66, "hydrogen_bonds_accepted": 0, "angle_from_the_leaving_atom": 92}]}, {"point": "intermediate 3", "what": "an adduct", "molecules": "SiCH₇O₃F + F⁻ + 3 H₂O", "free_energy_at_25_C_kJ_per_mol": {"ωB97M-V": 46.7, "PBE0-D3(BJ)": 49.2, "r²SCAN-D4": 39.4, "LC-ωPBE-D3(BJ)": 55.5, "CCSD(T)": 52.6, "ωB97M-V in C-PCM": 43.2}, "energy_without_thermal_terms_by_ωB97M-V_kJ_per_mol": -37.5, "note": "It's the same molecule as intermediate 2, but for its conformer and any protons away from the centre, with a like group named as the one that leaves. So no saddle need be crossed between them.", "centre": "Si2", "centre's_charge": 1.83, "centre's_neighbours": [{"atoms": "Si2–O5", "group": "OH₂, which leaves", "length_ang": 2.056, "bond_order": 0.31, "charge": -0.74, "hydrogen_bonds_accepted": 0}, {"atoms": "Si2–C1", "group": "CH₃", "length_ang": 1.867, "bond_order": 0.77, "charge": -0.93, "angle_from_the_leaving_atom": 86}, {"atoms": "Si2–O3", "group": "OH", "length_ang": 1.679, "bond_order": 0.71, "charge": -0.93, "hydrogen_bonds_accepted": 0, "angle_from_the_leaving_atom": 81}, {"atoms": "Si2–O4", "group": "OH", "length_ang": 1.651, "bond_order": 0.77, "charge": -0.95, "hydrogen_bonds_accepted": 0, "angle_from_the_leaving_atom": 91}, {"atoms": "Si2–F7", "group": "F", "length_ang": 1.709, "bond_order": 0.5, "charge": -0.66, "hydrogen_bonds_accepted": 0, "angle_from_the_leaving_atom": 174}]}, {"point": "saddle 3", "what": "Between the two ends of its descents, Si2–O5 breaks.", "unstable_mode_per_cm": "117i", "that_mode_mostly_changes": ["Si2–O5"], "free_energy_at_25_C_kJ_per_mol": {"ωB97M-V": 48.2, "PBE0-D3(BJ)": 51.9, "r²SCAN-D4": 42.1, "LC-ωPBE-D3(BJ)": 58.7, "CCSD(T)": 54.2, "ωB97M-V in C-PCM": 44.0}, "energy_without_thermal_terms_by_ωB97M-V_kJ_per_mol": -35.8, "centre": "Si2", "centre's_charge": 1.84, "centre's_neighbours": [{"atoms": "Si2–O5", "group": "OH₂, which leaves", "length_ang": 2.26, "bond_order": 0.22, "charge": -0.76, "hydrogen_bonds_accepted": 0}, {"atoms": "Si2–C1", "group": "CH₃", "length_ang": 1.86, "bond_order": 0.79, "charge": -0.93, "angle_from_the_leaving_atom": 83}, {"atoms": "Si2–O3", "group": "OH", "length_ang": 1.669, "bond_order": 0.72, "charge": -0.92, "hydrogen_bonds_accepted": 0, "angle_from_the_leaving_atom": 79}, {"atoms": "Si2–O4", "group": "OH", "length_ang": 1.638, "bond_order": 0.79, "charge": -0.95, "hydrogen_bonds_accepted": 0, "angle_from_the_leaving_atom": 88}, {"atoms": "Si2–F7", "group": "F", "length_ang": 1.684, "bond_order": 0.53, "charge": -0.64, "hydrogen_bonds_accepted": 0, "angle_from_the_leaving_atom": 174}]}, {"point": "the products' complex", "molecules": "SiCH₅O₂F + F⁻ + 4 H₂O", "free_energy_at_25_C_kJ_per_mol": {"ωB97M-V": 12.3, "PBE0-D3(BJ)": 8.6, "r²SCAN-D4": 1.8, "LC-ωPBE-D3(BJ)": 19.4, "CCSD(T)": 15.0, "ωB97M-V in C-PCM": 6.9}, "energy_without_thermal_terms_by_ωB97M-V_kJ_per_mol": -68.5, "centre": "Si2", "centre's_charge": 1.88, "centre's_neighbours": [{"atoms": "Si2–O5", "group": "OH₂, which leaves", "length_ang": 3.627, "bond_order": 0, "charge": -0.79, "hydrogen_bonds_accepted": 1}, {"atoms": "Si2–C1", "group": "CH₃", "length_ang": 1.834, "bond_order": 0.82, "charge": -0.94}, {"atoms": "Si2–O3", "group": "OH", "length_ang": 1.63, "bond_order": 0.79, "charge": -0.93, "hydrogen_bonds_accepted": 1}, {"atoms": "Si2–O4", "group": "OH", "length_ang": 1.638, "bond_order": 0.77, "charge": -0.92, "hydrogen_bonds_accepted": 1}, {"atoms": "Si2–F6", "group": "F", "length_ang": 1.632, "bond_order": 0.6, "charge": -0.6, "hydrogen_bonds_accepted": 0}]}], "barrier": {"at_25_C_kJ_per_mol": {"ωB97M-V": 73.3, "PBE0-D3(BJ)": 74.6, "r²SCAN-D4": 62.7, "LC-ωPBE-D3(BJ)": 80.7, "ωB97M-V in C-PCM": 71.2}, "range_over_the_methods_kJ_per_mol": 21.3, "that_range_as_percent_of_ωB97M-V's_barrier": 29, "by_ωB97M-V_it_runs": "from the separate reactants to saddle 1", "its_parts_by_ωB97M-V_kJ_per_mol": {"energy_in_a_vacuum": -60.2, "the_continuum": 55.3, "zero_point_energy": 13.8, "thermal_enthalpy": -8.7, "minus_T_times_entropy": 73.1}, "the_same_rise_by_the_structures'_B3LYP-D4_kJ_per_mol": 78.4}, "rates": [{"celsius": 25, "barrier_by_ωB97M-V_kJ_per_mol": 73.3, "log10_of_the_rate_per_second_with_1_mol_per_L_of_etchant": {"ωB97M-V": -0.1, "PBE0-D3(BJ)": -0.3, "r²SCAN-D4": 1.8, "LC-ωPBE-D3(BJ)": -1.3, "CCSD(T)": -1.9, "ωB97M-V in C-PCM": 0.3}, "log10_of_the_dilute_rate_constant_from_the_separate_reactants_by_ωB97M-V_L_per_mol_s": -0.1}, {"celsius": 80, "barrier_by_ωB97M-V_kJ_per_mol": 86.2, "log10_of_the_rate_per_second_with_1_mol_per_L_of_etchant": {"ωB97M-V": 0.1, "PBE0-D3(BJ)": -0.1, "r²SCAN-D4": 1.7, "LC-ωPBE-D3(BJ)": -1.0, "CCSD(T)": -1.5, "ωB97M-V in C-PCM": 0.4}}], "another_path": {"mechanism": "associative: the centre takes a new group, and the bond breaks afterwards", "points": ["the reactants' complex", {"point": "saddle 4", "what": "Between the two ends of its descents, Si2–F6 forms and H17 moves from F7 to O3.", "unstable_mode_per_cm": "164i", "that_mode_mostly_changes": ["Si2–F6"], "free_energy_at_25_C_kJ_per_mol": {"ωB97M-V": 73.7, "PBE0-D3(BJ)": 76.9, "r²SCAN-D4": 68.4, "LC-ωPBE-D3(BJ)": 81.5, "CCSD(T)": 80.4, "ωB97M-V in C-PCM": 70.8}, "energy_without_thermal_terms_by_ωB97M-V_kJ_per_mol": 0.5, "centre": "Si2", "centre's_charge": 1.82, "centre's_neighbours": [{"atoms": "Si2–O5", "group": "OH, which leaves", "length_ang": 1.669, "bond_order": 0.7, "charge": -0.89, "hydrogen_bonds_accepted": 1}, {"atoms": "Si2–C1", "group": "CH₃", "length_ang": 1.853, "bond_order": 0.79, "charge": -0.93, "angle_from_the_leaving_atom": 117}, {"atoms": "Si2–O3", "group": "OH", "length_ang": 1.701, "bond_order": 0.63, "charge": -0.86, "hydrogen_bonds_accepted": 1, "angle_from_the_leaving_atom": 99}, {"atoms": "Si2–O4", "group": "OH", "length_ang": 1.658, "bond_order": 0.74, "charge": -0.92, "hydrogen_bonds_accepted": 0, "angle_from_the_leaving_atom": 115}, {"atoms": "Si2–F6", "group": "F", "length_ang": 2.337, "bond_order": 0.17, "charge": -0.73, "hydrogen_bonds_accepted": 1, "angle_from_the_leaving_atom": 77}], "other_changing_bonds": [{"atoms": "O3–H17", "length_ang": 1.431, "bond_order": 0.24}, {"atoms": "F7–H17", "length_ang": 1.008, "bond_order": 0.56}], "other_imaginary_modes_counted_as_real_per_cm": ["9i"]}, "intermediate 2", "intermediate 3", "saddle 3", "the products' complex"], "barrier_at_25_C_kJ_per_mol": {"ωB97M-V": 73.7, "PBE0-D3(BJ)": 76.9, "r²SCAN-D4": 68.4, "LC-ωPBE-D3(BJ)": 81.5, "CCSD(T)": 80.4, "ωB97M-V in C-PCM": 70.8}}, "net_reaction": {"about": "That bond's reaction with the neutral reagent, between separate molecules in the continuum with no explicit water, each at 1 mol/L but for water, which is pure. Against eight measured equilibria, ωB97M-V's net reactions are 28 kJ/mol (109%) too favourable for the four in which HF replaces a borate's OH, and 6 (47%) off on average for the rest. Against the NBS tables (Wagman et al., J. Phys. Chem. Ref. Data 11, Suppl. 2, 1982), ωB97M-V in SMD hydrates a lone HF 14 kJ/mol (43%) too weakly, and a water 4 kJ/mol (16%) too strongly, which by itself makes the side with HF too high.", "smiles": "C[Si](O)(O)O + F >> C[Si](O)(O)F + O", "free_energy_at_25_C_kJ_per_mol": {"ωB97M-V": -39.5, "PBE0-D3(BJ)": -37.8, "r²SCAN-D4": -40.9, "LC-ωPBE-D3(BJ)": -38.6, "CCSD(T)": -39.3, "ωB97M-V in C-PCM": -36.9}, "energy_without_thermal_terms_by_ωB97M-V_kJ_per_mol": -47.2}, "other_saddles_or_held_points": {"about": "These are the structures' own B3LYP-D4 energies, with no thermal terms, above the reactants' complex. None is on the paths above.", "list": [{"between": ["the reactants' complex", "intermediate 3"], "is_a_saddle": true, "energy_kJ_per_mol": 73.7, "changing_bonds_ang": ["Si–F 2.34", "O–H 1.43", "F–H 1.01"]}]}, "starts_in_the_search": 9136, "series": ["Si–OH, with OH or CH₃ on the centre, in which what changes is the number of CH₃ groups on the centre", "Si(CH₃)(OH)₂–OH with each etchant"], "structures_ang": {"the separate cluster": ["C -1.303 -0.130 0.599", "Si 0.368 -0.042 -0.171", "O 1.531 -0.867 0.659", "O 0.465 -0.794 -1.636", "O 0.737 1.563 -0.290", "H -1.301 0.343 1.595", "H -1.620 -1.178 0.714", "H -2.048 0.391 -0.025", "H 1.711 -0.606 1.575", "H -0.128 -0.497 -2.342", "H 1.587 1.818 -0.679"], "the reactants' complex": ["C -3.065 -1.336 1.316", "Si -1.447 -0.748 0.655", "O -1.580 -0.598 -0.984", "O -0.273 -1.844 1.028", "O -1.116 0.710 1.350", "F 1.256 1.859 1.186", "F 3.082 0.453 1.324", "O 2.051 -1.495 -0.323", "O 1.147 2.574 -1.363", "O 0.762 0.050 -2.240", "H -3.008 -1.494 2.404", "H -3.359 -2.288 0.845", "H -3.859 -0.597 1.120", "H -0.769 -0.370 -1.501", "H 0.599 -1.764 0.558", "H -0.212 1.108 1.281", "H 2.519 -0.841 0.238", "H 2.253 1.103 1.277", "H 1.698 -0.968 -1.076", "H 0.360 3.125 -1.491", "H 1.170 2.377 -0.393", "H 0.912 1.006 -2.012", "H 0.878 -0.024 -3.199"], "saddle 1": ["C 0.848 2.266 -0.227", "Si -0.420 1.209 -1.097", "O -1.640 2.396 -1.249", "O -0.270 0.861 -2.729", "O -1.316 0.106 -0.208", "F 1.102 -0.274 -0.984", "F 0.931 -3.349 1.242", "O 1.550 -1.084 1.340", "O -1.104 -2.652 -0.400", "O -0.633 0.080 2.463", "H 0.485 3.294 -0.078", "H 1.098 1.842 0.758", "H 1.783 2.307 -0.807", "H -2.468 2.069 -1.631", "H 0.397 0.172 -2.871", "H -1.094 -0.850 -0.304", "H 1.249 -2.274 1.311", "H 0.839 -0.633 1.870", "H 1.408 -0.740 0.388", "H -0.374 -2.994 0.166", "H -0.867 -2.924 -1.299", "H -0.995 0.191 1.550", "H -0.509 0.981 2.797"], "intermediate 1": ["C 2.554 -1.365 0.105", "Si 1.247 -0.028 0.235", "O 0.172 0.002 1.553", "O 1.165 1.231 -0.906", "O 0.050 -0.948 -0.726", "F -0.508 -3.181 -0.143", "F 2.358 0.986 1.188", "O -2.535 0.038 1.606", "O -1.103 2.507 -1.744", "O -2.488 0.180 -1.172", "H 2.220 -2.262 -0.435", "H 3.440 -0.963 -0.414", "H 2.889 -1.668 1.110", "H 0.526 0.497 2.306", "H 1.759 1.961 -0.674", "H -0.811 -0.509 -0.919", "H -0.248 -2.183 -0.394", "H -1.545 -0.023 1.621", "H -2.845 -0.825 1.919", "H -1.253 3.236 -1.123", "H -0.268 2.075 -1.434", "H -2.645 0.164 -0.200", "H -2.133 1.079 -1.359"], "saddle 2": ["C -1.348 -2.158 -0.857", "Si -1.030 -0.991 0.576", "O -0.798 0.430 -0.504", "O -2.276 -0.145 1.345", "O 0.558 -0.809 1.158", "F -1.259 -2.319 1.739", "F 2.877 1.315 -1.468", "O 0.873 0.373 -2.274", "O 2.143 1.423 1.095", "O -0.147 2.859 0.735", "H -2.394 -2.509 -0.822", "H -0.711 -3.053 -0.773", "H -1.179 -1.702 -1.844", "H -0.678 1.292 -0.044", "H -2.649 -0.642 2.088", "H 0.777 -1.452 1.848", "H 1.853 0.812 -1.894", "H 1.031 -0.553 -2.517", "H 0.099 0.379 -1.447", "H 2.491 1.416 0.170", "H 1.609 0.593 1.151", "H 0.731 2.445 0.944", "H -0.572 2.996 1.595"], "intermediate 2": ["C 0.892 2.615 0.670", "Si -0.218 1.232 1.256", "O -0.339 0.601 -0.543", "O -1.890 1.333 1.150", "O 0.490 -0.249 1.647", "F -0.240 1.723 2.916", "F -1.872 -1.239 -1.236", "O -0.013 -2.235 -2.761", "O -1.017 -2.529 0.933", "O 1.789 -0.427 -1.796", "H 1.385 3.135 1.503", "H 1.667 2.237 -0.016", "H 0.298 3.355 0.107", "H -0.446 -1.800 1.255", "H -2.302 1.610 1.981", "H 0.722 -0.315 2.586", "H -1.024 -0.124 -0.787", "H 0.518 0.296 -0.954", "H 0.138 -3.150 -2.481", "H -0.769 -1.908 -2.195", "H -1.412 -2.141 0.115", "H 1.243 -1.164 -2.175", "H 2.400 -0.855 -1.177"], "intermediate 3": ["C -1.967 1.778 0.235", "Si -1.107 0.601 1.402", "O -0.118 1.180 2.628", "O -1.024 -1.005 1.029", "O 0.582 0.970 0.290", "F 1.002 -2.364 0.102", "F -2.441 0.382 2.448", "O 0.852 -2.106 -2.436", "O 0.391 0.558 -2.361", "O 2.645 -0.616 0.981", "H -1.627 2.809 0.425", "H -3.059 1.750 0.368", "H -1.739 1.549 -0.817", "H -0.548 1.148 3.495", "H -0.221 -1.431 0.628", "H 0.899 -2.260 -1.443", "H 1.399 0.477 0.573", "H 0.102 -2.637 -2.743", "H 0.504 -0.425 -2.463", "H -0.514 0.742 -2.656", "H 0.492 0.815 -0.691", "H 2.095 -1.377 0.625", "H 3.403 -0.538 0.382"], "saddle 3": ["C -1.972 1.817 0.274", "Si -1.204 0.582 1.433", "O -0.160 1.110 2.624", "O -1.070 -0.979 0.956", "O 0.650 1.046 0.227", "F 0.982 -2.308 0.145", "F -2.525 0.340 2.450", "O 0.884 -2.131 -2.409", "O 0.338 0.528 -2.449", "O 2.706 -0.611 0.993", "H -1.599 2.830 0.497", "H -3.067 1.825 0.383", "H -1.728 1.597 -0.775", "H -0.536 1.046 3.514", "H -0.235 -1.402 0.610", "H 0.913 -2.253 -1.413", "H 1.447 0.537 0.513", "H 0.162 -2.697 -2.717", "H 0.482 -0.453 -2.504", "H -0.598 0.659 -2.661", "H 0.544 0.857 -0.739", "H 2.118 -1.349 0.655", "H 3.467 -0.591 0.393"], "the products' complex": ["C -0.155 -2.873 -1.129", "Si 0.750 -1.282 -1.006", "O 1.065 -0.898 0.546", "O -0.062 -0.092 -1.784", "O 0.896 2.334 -1.238", "F 2.188 -1.437 -1.762", "F 1.748 1.469 1.044", "O -2.619 0.196 -0.425", "O -0.212 2.138 2.623", "O -1.343 -0.335 2.030", "H -0.322 -3.146 -2.183", "H -1.135 -2.792 -0.633", "H 0.413 -3.682 -0.645", "H 1.382 0.045 0.770", "H 0.275 0.845 -1.669", "H 1.648 2.589 -1.794", "H 1.289 2.091 -0.351", "H -2.257 0.024 0.475", "H -1.831 0.135 -0.999", "H -0.686 2.870 2.202", "H 0.558 1.944 2.019", "H -0.545 -0.706 1.601", "H -1.043 0.563 2.308"], "saddle 4": ["C 0.785 -0.531 -1.850", "Si 0.676 0.101 -0.112", "O -0.103 1.600 -0.313", "O 2.064 0.627 0.626", "O -0.440 -0.628 0.893", "F 1.725 -1.908 0.453", "F -2.329 1.653 -1.305", "O -0.908 2.819 1.977", "O 1.793 -3.900 -1.168", "O -2.735 0.758 1.556", "H 0.387 0.209 -2.562", "H 1.828 -0.748 -2.123", "H 0.209 -1.463 -1.963", "H -0.251 2.115 0.523", "H 2.597 -0.149 0.873", "H -0.117 -1.504 1.165", "H -1.395 1.633 -0.928", "H -0.365 2.636 2.759", "H -1.630 2.146 2.002", "H 1.761 -3.111 -0.550", "H 1.420 -3.572 -1.998", "H -2.999 1.057 0.670", "H -1.972 0.161 1.374"]}, "run_times": ["search by a learned potential (OrbMol-v2) plus a model of solvation, 3 runs (11 to 23 atoms): 84 to 1,584 s each on 16 vCPUs (AMD EPYC).", "convergence of saddles, with the descents to their ends, by B3LYP-D4 in C-PCM water, in PySCF, 5 runs (23 atoms): 327 to 417 s each on 8 vCPUs (AMD EPYC).", "relaxation of the lowest candidates by B3LYP-D4 in C-PCM water, in PySCF, 5 runs (23 atoms): 234 to 313 s each on 8 vCPUs (AMD EPYC, Intel Xeon).", "vibrations by B3LYP-D4 in C-PCM water, in PySCF, 9 runs (23 atoms): 347 to 660 s each on 16 vCPUs (AMD EPYC, Intel Xeon).", "def2-TZVPD single points in PySCF, in four functionals in SMD water, and in ωB97M-V also in C-PCM and a vacuum, 15 runs (2 to 23 atoms): 11 to 669 s each on 4 vCPUs (AMD EPYC, Intel Xeon).", "relaxation of the lowest candidates by B3LYP-D4 in C-PCM water, in PySCF, 5 runs (2 to 12 atoms): 12 to 105 s each on 4 vCPUs (AMD EPYC).", "vibrations by B3LYP-D4 in C-PCM water, in PySCF, 5 runs (2 to 12 atoms): 7 to 189 s each on 4 vCPUs (AMD EPYC, Intel Xeon).", "search by a learned potential (OrbMol-v2) plus a model of solvation, 3 runs (2 to 10 atoms): 10 to 195 s each on 4 vCPUs (AMD EPYC)."]}